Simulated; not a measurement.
{"formula": "Ag2NiRhF8", "space_group": "P2/m", "property": "magnetocrystalline anisotropy and orbital moments", "method": {"name": "r²SCAN with spin–orbit coupling, by second variation with a local stand-in for r²SCAN's exchange–correlation kernel in the spins' response", "program": "dft", "known_error": "On 20 ferromagnetic metals in our tests, given their measured structures and orders, it had the measured easy direction for 15 and the anisotropy constant within a factor of two for 10, but another order can reverse its sign."}, "notes": ["These values belong to the calculated collinear order, which may well not be the real one, and another order would have others.", "The finest k-mesh has 1,792 points, with 99 empty bands and a smearing of 0.1 eV.", "An element's sites are numbered as they come in the structure.", "The remaining notes are on the crystal's structure and ground state.", "r²SCAN+U can choose the wrong magnetic order, or give one to a crystal that really has none."], "caution": "The crystal's structure or ground state is in some doubt; see the notes after the results.", "values": {"anisotropy_constant_MJ_per_m3": null}, "structure": {"cell": {"a": 5.046, "b": 6.337, "c": 5.2, "beta": 93.19}, "sites": [["Ag", "2i", 0, 0.2412, 0], ["Ni", "1g", 0.5, 0, 0.5], ["Rh", "1h", 0.5, 0.5, 0.5], ["F", "2m", 0.2605, 0, 0.1993], ["F", "2n", 0.25, 0.5, 0.1967], ["F", "4o", 0.3049, 0.2586, 0.6419]], "relaxed_in": "r²SCAN+U (U = 2.4 eV on Ni)", "starting_structure": "a calculated one from the Alexandria database"}, "ground_state": {"method": "r²SCAN+U", "program": "dft", "energy_above_hull_meV_per_atom": 40, "magnetic_order": "ferromagnetic", "kind_of_order_is_decided_in_this_method": false}, "notes_on_the_results": {"notes": ["None of the figures below is given as a value, since it is an oxide or a halide that comes out as a metal, which is often false and then spoils the anisotropy.", "Spin–orbit coupling is added to the collinear state by second variation. In r²SCAN the spin moments within atomic spheres are Ag −0.22, Ni 1.61, Rh −0.13, F1 −0.03, F2 −0.06 μB. This calculation leaves out the U, so its moments and gap differ from the ground state's. The net spin moment gives μ₀M = 0.07 T.", "The easiest direction comes out as [1 0 −0.64]. Spins along b cost 0.88 meV per magnetic atom more, and along [0.71 0 1], the hardest, 0.92. The barrier between the first two is K = 0.85 MJ/m³, to within about 0.19 from the k-points and their smearing.", "Orbital moments within atomic spheres, in second variation, with the spins along [1 0 −0.64] and then along b, and positive where parallel to the atom's spin: Ag 0.089 and 0.034; Ni 0.070 and 0.074; Rh 0.027 and −0.001; F1 −0.007 and −0.002 μB.", "The remaining notes are on the crystal's structure and ground state.", "The magnetic order is undecided, since the lowest states are too close to rank with confidence.", "The crystal comes out as a metal with its U, which suits insulators: a U favours moments, and an order of charges or orbitals that would open a gap can be missed."]}, "run_times": {"this_property": ["r²SCAN single point with force-theorem magnetic anisotropy, 2 runs (12 atoms, 224 k-points, spin-polarised): 50 s and 2.6 min (1,792-point k-mesh for the non-self-consistent bands) on 16 vCPUs (AMD EPYC).", "pymatgen, Ewald sums of magnetic dipoles: 1 s on 4 vCPUs (Intel Xeon).", "Together these used 55 vCPU-minutes."]}}